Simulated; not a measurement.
{"formula": "Mn5Si", "space_group": "Amm2", "property": "a calculation that gave no result", "of": {"calculation": "magnetocrystalline anisotropy", "settings": {"functional": "r2SCAN", "self-consistent": false}}, "method": {"name": "magnetocrystalline anisotropy, for the crystal as relaxed in r²SCAN", "program": "dft"}, "notes": ["The remaining notes are on the crystal's structure and ground state.", "r²SCAN can give a metal moments that are too large, or that the real one lacks, and can choose the wrong order.", "r²SCAN's large moments on Mn made several metals' volumes over 5% too large in our tests."], "caution": "The crystal's structure or ground state is in some doubt; see the notes after the results.", "structure": {"cell": {"a": 3.826, "b": 3.836, "c": 10.795}, "sites": [["Mn", "2a", 0, 0, 0], ["Mn", "2a", 0, 0, 0.3249], ["Mn", "2a", 0, 0, 0.6593], ["Mn", "2b", 0.5, 0, 0.499], ["Mn", "2b", 0.5, 0, 0.8277], ["Si", "2b", 0.5, 0, 0.1721]], "relaxed_in": "r²SCAN", "starting_structure": "a calculated one from the Alexandria database"}, "ground_state": {"method": "r²SCAN", "program": "dft", "energy_above_hull_meV_per_atom": 44, "magnetic_order": "ferrimagnetic"}, "notes_on_the_results": {"notes": ["The anisotropy is not settled, since the spins' response to spin–orbit coupling comes out unstable. An unstable response may be the method's fault, or the calculated collinear order may be no minimum.", "The remaining notes are on the crystal's structure and ground state.", "The crystal's relaxation moved far from the starting structure.", "The crystal's relaxation began in space group P-62m with 6 atoms in the primitive cell, and didn't keep that symmetry.", "Against the structure on which the magnetic orders were first compared, the lowest one's relaxation strains the crystal by up to 29.9% and shifts atoms by up to 0.46 Å."]}, "run_times": {"this_calculation": ["r²SCAN single point with force-theorem magnetic anisotropy, stopped by an error, 3 runs (6 atoms, 490 k-points, spin-polarised): 54 to 83 s each on 16 vCPUs (AMD EPYC), summing to 3.3 min."]}}